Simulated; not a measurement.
{"formula": "La2GeAt2", "space_group": "P-3m1", "property": "one free layer's structure and bands, and the energy to peel it off the crystal", "method": {"name": "r²SCAN+rVV10, with HSE06 for the gap that is marked so", "program": "dft", "known_error": "In our tests its exfoliation energies lay within the wide scatter of measurements for three crystals and 35% under the one measurement for a fourth, the gaps of 11 monolayers were on average a fifth narrower than tunnelling spectra give on a substrate (which itself narrows them), and the ionisation energies of three dichalcogenides were within 0.15 eV of the usual values on a substrate, so that with the narrow gaps their affinities came out 0.4 to 0.6 eV too large, while wide-gap BN's ionisation energy was 1.5 eV too small. Those tests were all without HSE06."}, "notes": ["The layer's other figures leave out spin–orbit coupling.", "The layer was relaxed with about 14 Å of vacuum between its images, keeping its symmetry, and wasn't tested for distortions or unstable vibrations. Its cell is converged to about 0.3% by its stress, with any steps made between relaxations in fixed cells.", "The space group and the ground state are the bulk crystal's, as are the sizes of the errors in the later notes, though their warnings about the method hold for the layer too.", "The remaining notes are on the crystal's structure and ground state.", "Nearly all the compounds of At from which the hull is built are copies of like elements' compounds, so a missing competing phase is likelier than usual.", "Spin–orbit coupling, left out unless a result names it, is strong in At. In our r²SCAN tests it raised four astatides' formation energies by 0.2 eV per At atom, lowered KAtF₄'s by as much, and narrowed the astatides' gaps by up to 0.9 eV.", "The ground state's two gaps alone don't show whether spin–orbit coupling has inverted the bands.", "With spin–orbit coupling a gap in r²SCAN+rVV10 is usually too narrow, unless the bands are inverted, so it needn't be nearer the real one than the gap without."], "caution": "Some of these results are doubtful; see the notes after them.", "values": {"exfoliation_energy_meV_per_Å2": 13.7, "exfoliation_energy_meV_per_atom": 48, "exfoliation_energy_from_a_better_stacking_meV_per_Å2": 14.2, "layer_band_gap_eV": 0.61, "layer_gap_is_direct": null, "layer_least_direct_gap_eV": 0.62, "layer_least_direct_gap_at": "M", "layer_band_gap_hse06_eV": 0.71, "layer_band_gap_with_spin_orbit_eV": 0.37, "layer_ionisation_energy_eV": 4.9, "layer_electron_affinity_eV": 4.3, "layer_magnetic_order": "none", "layer_thickness_between_outermost_nuclei_Å": 7.71, "layer_strain_when_freed_percent": 0.0, "layer_spacing_in_the_crystal_Å": 11.17, "shortest_contact_between_layers_Å": 4.32}, "structure": {"free_layer": {"layer_group_in_its_standard_setting": "p-3m1", "cell": {"a": 4.492, "b": 4.492, "gamma": 120.0}, "columns": ["element", "x", "y", "height_Å"], "atoms": [["La", 0.3333, 0.6667, -1.67], ["La", 0.6667, 0.3333, 1.67], ["Ge", 0.0, 0.0, 0.0], ["At", 0.6667, 0.3333, -3.853], ["At", 0.3333, 0.6667, 3.853]], "relaxed_in": "r²SCAN+rVV10"}, "bulk_crystal": {"cell": {"a": 4.492, "c": 11.165}, "sites": [["La", "2d", "1/3", "2/3", 0.1496], ["Ge", "1a", 0, 0, 0], ["At", "2d", "1/3", "2/3", 0.6549]], "relaxed_in": "r²SCAN+rVV10", "starting_structure": "a guess, made by putting other elements into another crystal's structure, with its cell estimated from like compounds, by learned potentials and a fit to DFT's volumes"}}, "ground_state": {"method": "r²SCAN+rVV10", "program": "dft", "energy_above_hull_meV_per_atom": 0, "magnetic_order": "none"}, "notes_on_the_results": {"notes": ["By an estimate from runs of rigid layers, the crystal would gain 0.5 meV/Å² by sliding its layers to another stacking.", "The layer's gap comes out indirect, with its valence top at Γ and its conduction bottom at M, but by under 0.1 eV, too little for the method to settle.", "In HSE06, by the DFT code, at the same positions and without spin–orbit coupling, the layer's gap is 0.71 eV, direct or nearly so. The crystal's gap in HSE06 is 0.63 eV.", "In the DFT code's r²SCAN+rVV10, the layer's gap is 0.37 eV with spin–orbit coupling and 0.61 eV without. The gaps alone don't show whether it has inverted the bands.", "The shortest contact between the crystal's layers is At–At, which may be partly a chemical bond, unlike those in the van der Waals crystals of our tests.", "The remaining notes are on the crystal's structure and ground state.", "At its size, the gap in r²SCAN+rVV10 is typically 20 to 40% too narrow, by our tests, and can be under half the real one."]}, "run_times": {"this_property": ["r²SCAN+rVV10 single point, 7 runs (5 atoms): from 18 s (49 k-points, cell with vacuum) to 56 s (196 k-points) on 4 vCPUs (Intel Xeon), summing to 3.5 min.", "r²SCAN+rVV10 relaxation in a fixed cell, 2 runs (5 atoms, 49 k-points, cell with vacuum): 28 s (2 steps) and 42 s (3 steps) on 4 vCPUs (Intel Xeon).", "r²SCAN+rVV10 single point with band energies, 4 runs (5 atoms, 49 k-points, cell with vacuum): from 16 s (bands at 16 k-points) to 39 s (bands at 39 k-points) on 4 vCPUs, summing to 1.9 min.", "HSE06 single point with band energies (5 atoms, 36 k-points, bands at 2 k-points, cell with vacuum): 23 s on 16 vCPUs (AMD EPYC).", "HSE06 single point (5 atoms, 72 k-points): 17 s on 16 vCPUs (Intel Xeon).", "r²SCAN+rVV10+SOC single point with band energies, 2 runs (5 atoms, 36 k-points, cell with vacuum): 42 s (bands at 8 k-points) and 4.0 min (with a search for the band edges over many further k-points) on 16 vCPUs (AMD EPYC).", "Together these used 1.9 vCPU-hours."]}}